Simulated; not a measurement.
{"formula": "C4H11GaN2S2", "space_group": "P2_1/c", "property": "refractive index and optical absorption", "method": {"name": "r²SCAN+rVV10 by independent particles, moved to HSE06's gap, without excitons, local fields, phonons or spin–orbit coupling", "program": "dft", "known_error": "In our tests on 54 crystals with direct gaps over 1.2 eV, it missed the refractive index measured below the gap by 3% on average, while Abbe numbers were about a quarter too high, and absorption near the edge was often only half the measured."}, "notes": ["Local fields would lower the index and the absorption most for light polarised perpendicular to its chains.", "Coordinates of k are in the reciprocal axes of the conventional cell.", "The remaining notes are on the crystal's structure and ground state.", "The gap in r²SCAN+rVV10 is typically 20 to 30% too narrow, by our tests."], "values": {"refractive_index_at_long_wavelengths": 1.85, "electronic_permittivity": 3.42, "refractive_index_at_589_nm": 1.89, "refractive_index_at_589_nm_by_polarisation": {"nearly perpendicular to the ab plane": 1.85, "along b": 1.88, "at 6° from a": 1.94}, "birefringence_at_long_wavelengths": 0.08, "birefringence_at_589_nm": 0.088, "abbe_number": 31, "onset_of_direct_absorption_at_1_per_μm_eV": 5.08, "onset_above_band_gap_eV": 0.2, "onset_of_direct_absorption_at_10_per_μm_eV": 5.61, "direct_absorption_at_589_nm_per_μm": 0, "efficiency_of_an_ideal_solar_cell_0.5_μm_thick_by_direct_absorption_percent": 0.0}, "structure": {"cell": {"a": 6.015, "b": 15.563, "c": 8.581, "beta": 104.85}, "sites": [["N", "4e", 0.2039, 0.1469, 0.394], ["N", "4e", 0.2161, 0.2051, 0.712], ["H", "4e", 0.0695, 0.6021, 0.0122], ["H", "4e", 0.0761, 0.2082, 0.0262], ["H", "4e", 0.1276, 0.7406, 0.8883], ["H", "4e", 0.1463, 0.6813, 0.1628], ["H", "4e", 0.1737, 0.0994, 0.3084], ["H", "4e", 0.1591, 0.1538, 0.7686], ["H", "4e", 0.2449, 0.2415, 0.2937], ["H", "4e", 0.3256, 0.0538, 0.5782], ["H", "4e", 0.4477, 0.6571, 0.7261], ["H", "4e", 0.4625, 0.6013, 0.0042], ["H", "4e", 0.495, 0.2403, 0.6249], ["Ga", "4e", 0.2511, 0.5029, 0.4977], ["C", "4e", -0.0105, 0.1615, 0.4418], ["C", "4e", 0.027, 0.2305, 0.57], ["C", "4e", 0.3805, 0.1145, 0.5331], ["C", "4e", 0.4307, 0.1811, 0.6658], ["S", "4e", 0.0693, 0.543, 0.6915], ["S", "4e", 0.4766, 0.6009, 0.4154]], "relaxed_in": "r²SCAN+rVV10", "starting_structure": "a measured one from the Crystallography Open Database"}, "ground_state": {"method": "r²SCAN+rVV10", "program": "dft", "energy_above_hull_meV_per_atom": 96, "magnetic_order": "none"}, "notes_on_the_results": {"notes": ["Every transition is moved up by 0.84 eV, which makes the least direct gap 5.01 eV, as in HSE06. The band gap in HSE06 is 4.88 eV, and without phonons nothing is absorbed between the two.", "The transition across r²SCAN+rVV10's least direct gap, at a point near k = (0.17, 0, −0.33), is forbidden or nearly so: its Kane energy 2|p|²/m is under 0.01 eV. The first transition at that point whose mean Kane energy is 1 eV or more lies 0.75 eV higher.", "Some polarisation reaches 1 per μm at 5.07 eV, and at 5.59 eV all of them do, a spread of 0.52 eV. The first polarisation lies at 9° from c and the last at 5° from a, 71° apart.", "Up to 12 eV, the mean ε₂, smoothed by 0.1 eV, has peaks of 2.7 at 5.8 eV and 4.9 at 7.2 eV.", "The onsets share the error of HSE06's gap. In our tests on crystals other than halides to which it gave 4 to 6 eV, HSE06 missed 14 measured band gaps by 0.4 eV on average, nearly always too narrow, and 28 edges of absorption by as much, either way."]}, "run_times": {"this_property": ["HSE06 single point with band energies (80 atoms, 6 k-points, bands at 10 k-points): 36 s on 16 vCPUs (AMD EPYC).", "r²SCAN+rVV10 single point with independent-particle optics (80 atoms, 24 k-points, 12-point k-mesh for the optics, 314 bands, k·p interpolation between the k-points): 61 s on 16 vCPUs (AMD EPYC).", "r²SCAN+rVV10 single point with independent-particle optics (80 atoms, 24 k-points, 1 k-point for the optics, 120 empty bands): 44 s on 16 vCPUs (AMD EPYC).", "Together these used 38 vCPU-minutes."]}}